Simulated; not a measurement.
{"formula": "NaSrCd2F8", "space_group": "Pmmm", "property": "electric field gradients and quadrupole couplings", "method": {"name": "r²SCAN", "program": "dft", "known_error": "In our tests on 74 crystals, none a known magnet or with a U, 83 quadrupole couplings lay typically 10% from the measured ones, but small ones can be far off, and in four salts with nearly degenerate d orbitals Fe's Mössbauer splittings were mostly 1.6 to 3 times too large."}, "notes": ["The gradients are for atoms at rest. Vzz is the tensor's principal value of largest size. A coupling is the size of eQVzz/h, for the isotope's tabulated quadrupole moment Q (Stone, IAEA, INDC(NDS)-0833, 2021). A site's number counts its element's sites in the structure's order.", "The gradients are those of the magnetic state, whose order, uneven filling of the orbitals or slight distortion can give a site a gradient or an asymmetry that the structure's symmetry forbids. Where it makes a site's atoms differ, the largest is given. An NQR line leaves out the hyperfine field of that order, which would split it.", "The remaining notes are on the crystal's structure and ground state.", "r²SCAN can give a metal moments that are too large, or that the real one lacks, and can choose the wrong order."], "caution": "Some of these results are doubtful; see the notes after them.", "structure": {"cell": {"a": 3.853, "b": 5.603, "c": 7.629}, "sites": [["Na", "1a", 0, 0, 0], ["Sr", "1c", 0, 0, 0.5], ["Cd", "2t", 0.5, 0.5, 0.24], ["F", "2o", 0.5, 0.2603, 0], ["F", "2p", 0.5, 0.2692, 0.5], ["F", "4u", 0, 0.2656, 0.2428]], "relaxed_in": "r²SCAN", "starting_structure": "a calculated one from the Alexandria database"}, "values": {"sites": {"Na": {"Vzz_1e21_V_per_m2": -0.45, "asymmetry": 0.28, "Vzz_axis": "along b", "isotope": "23Na", "quadrupole_coupling_size_MHz": 1.13, "highest_NQR_line_MHz": 0.572}, "Sr": {"Vzz_1e21_V_per_m2": -3.72, "asymmetry": 0.28, "isotope": "87Sr", "quadrupole_coupling_size_MHz": 27.5, "highest_NQR_line_MHz": 4.55}, "Cd": {"Vzz_1e21_V_per_m2": 1.8, "asymmetry": 0.75}, "F1": {"Vzz_1e21_V_per_m2": 15.1, "asymmetry": 0.32}, "F2": {"Vzz_1e21_V_per_m2": 4.6, "asymmetry": 0.71}, "F3": {"Vzz_1e21_V_per_m2": 7.9, "asymmetry": 0.46}}}, "ground_state": {"method": "r²SCAN", "program": "dft", "energy_above_hull_meV_per_atom": 60, "magnetic_order": "ferromagnetic", "kind_of_order_is_decided_in_this_method": false}, "notes_on_the_results": {"notes": ["At Sr, Cd, F1, F2 and F3, a coarser mesh of k-points may change the gradient by up to a quarter, or by 0.04 × 10²¹ V/m² where it is small.", "The remaining notes are on the crystal's structure and ground state.", "The magnetic order is undecided, since the lowest states are too close to rank with confidence.", "The ground state's Fermi level lies about 0.3 eV below a gap of about 4.9 eV, with 1 hole between them for every 12 atoms. The crystal's carriers and moments are those of holes in its anions' p bands. A functional without exact exchange spreads such holes too far, and so can a hybrid on the same symmetric structure. A real crystal would probably trap them, on single anions or in bonds between two, and not be a magnetic metal."]}, "run_times": {"this_property": ["r²SCAN single point with electric field gradients, 2 runs (12 atoms, spin-polarised): 27 s (540 k-points) and 89 s (1,170 k-points) on 16 vCPUs (Intel Xeon)."]}}